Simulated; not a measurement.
{"reaction": "[Hf(nPr)4]2 → 2 Hf(nPr)4", "what": "Splitting the dimer of tetrapropylhafnium, in the gas", "ligands": {"nPr": "propyl"}, "about": "Each species is calculated as one uncharged molecule in vacuum, in its lowest form found, whatever its form in a real solid, liquid or vapour. Molecules are chosen to fill series, and some have never been made.", "series": ["Splitting the dimer of M(nPr)4, in the gas", "Splitting the dimer of HfZ4, in the gas"], "method": {"program": "The DFT code, in Gaussian basis sets, with all electrons and scalar relativity (X2C).", "structures": "Shapes, conformers and spins were searched with the learned potential OrbMol-v2. The lowest few of each spin were then relaxed in PBE0-D3(BJ), which also gave the harmonic vibrations. That used x2c-TZVPPall on C and H, and the energies' basis on other atoms.", "energies": "Single points on those structures, each with a search for lower electronic states, in x2c-TZVPPall (quadruple zeta from K on) with added diffuse functions, and with no counterpoise correction. Open shells are unrestricted, and so is a singlet where that lowers it. Each species has the spin that is lowest in ωB97M-V, which is the main method. ωB97M(2) is a double hybrid.", "thermal_terms": "An ideal gas at 1 bar, of rigid rotors with PBE0-D3(BJ)'s unscaled harmonic vibrations. The entropy of modes under about 100 cm⁻¹ is damped by Grimme's formula. Only one conformer counts, so entropies and free energies of floppy molecules are rough. All the methods share these terms, and the spin–orbit shift.", "charges_and_bond_orders": "Intrinsic charges and spin populations come from the DFT code's own form of intrinsic atomic orbitals, and bond orders are Wiberg–Mayer indices in similar orbitals.", "spin_orbit_coupling": "Its shift is that of self-consistent two-component PBE0, in a triple-zeta basis with spin–orbit core potentials on heavy atoms. A light degenerate radical has its first-order lowering instead, and a free F, Cl or Br atom has its hydride's shift plus that lowering (an atom's from the DFT code's built-in PBE atom)."}, "check_against_measurements": "This reaction counts as unchecked, as the check had too few cases like it. On 20 measured enthalpies of splitting dimers (halides of Li, Na, K, Al, Ga, In, Sn and Fe, and Al2Me6), ωB97M-V is off by a mean of 5 kJ/mol (3.1%), and passes the marks that were set beforehand.", "check_of_the_search": "Of 139 random reactions that were searched again, with 2.5 times the effort and other random starts, 0 of 263 species and 2 of 32 saddles came out over 4 kJ/mol lower. The largest fall in a barrier was 41 kJ/mol (13%). The reaction enthalpies moved by a mean of 0.1 kJ/mol (0.04%). That leaves out 1 whose repeat hadn't ended.", "products_less_reactants": {"enthalpy_at_298_K_kJ_per_mol": {"ωB97M-V": 62.5, "PBE0-D3(BJ)": 51.9, "r²SCAN-D4": 45.0, "ωB97M(2)": 78.5}, "agreement": "The 4 values agree on its sign. They span 34 kJ/mol, or 54% of ωB97M-V's.", "its_parts_kJ_per_mol": {"ωB97M-V electronic energy": 76.5, "spin–orbit shift": -1.2, "PBE0-D3(BJ) zero-point energy": -14.6, "heating to 298 K": 1.7}, "PBE0-D3(BJ)_entropy_at_298_K_J_per_mol_K": 245, "ωB97M-V_Gibbs_energy_at_1_bar_kJ_per_mol": {"298 K": -11, "500 K": -59, "700 K": -107}, "D3(BJ)_dispersion's_part_of_PBE0's_value_kJ_per_mol": 53.3}, "ceilings_on_the_rate": {"method": "A rough ceiling, as no path was searched: the equilibrium constant, times the rate at which the two products would rejoin if every collision of hard spheres 5 Å across did so, and at most kT/h. A barrier to rejoining, a change of spin or the need to line up makes the real rate lower, perhaps by powers of ten. It's the forward rate alone, in the high-pressure limit, so a small molecule at a reactor's pressure can be far slower, and a surface far faster. The rates aren't checked against measurements, and an error of 10 kJ/mol changes one 8-fold at 300 °C. The methods share their entropies, whose error can be tenfold too, and isn't in the spread.", "200 °C": "In every method it's at the cap that kT/h sets, 10^13.0 per s, so the energies don't limit it.", "300 °C": "In every method it's at the cap that kT/h sets, 10^13.1 per s, so the energies don't limit it.", "400 °C": "In every method it's at the cap that kT/h sets, 10^13.1 per s, so the energies don't limit it."}, "species": [{"species": "[Hf(nPr)4]2", "name": "tetrapropylhafnium dimer", "formula": "C24H56Hf2", "spin": "singlet", "starts_relaxed": {"by the learned potential": 144, "by DFT, until clearly higher": 4}, "in_PBE0-D3(BJ)": {"bonds_to_the_centre": [{"ligand": "nPr", "count": 3, "distances_Å": {"Hf–C": 2.21}, "bond_order": 0.86, "relaxed_force_constant_N_per_m": 172, "ligand's_intrinsic_charge_e": -0.34}, {"ligand": "nPr", "count": 3, "distances_Å": {"Hf–C": 2.233}, "bond_order": 0.83, "relaxed_force_constant_N_per_m": 174, "ligand's_intrinsic_charge_e": -0.35}, {"ligand": "nPr", "count": 1, "binds": "bridging", "distances_Å": {"Hf–C": [2.381, 2.426]}, "sum_of_those_bonds'_orders": 0.9, "ligand's_intrinsic_charge_e": -0.24}, {"ligand": "nPr", "count": 1, "binds": "bridging", "distances_Å": {"Hf–C": [2.431, 2.438]}, "sum_of_those_bonds'_orders": 0.88, "ligand's_intrinsic_charge_e": -0.26}], "angles_degrees": {"C–Hf–C": [76, 81, 95, 96, 98, 99, 105, 123, 131, 157]}, "distance_between_the_centres_Å": 3.139, "bond_order_between_the_centres": 0.15, "centre's_charge_e": {"intrinsic": 1.34, "Bader": 2.26}, "dipole_moment_D": 3.53, "highest_filled_level_eV": -6.43, "orbital_gap_eV": 5.2, "zero_point_energy_kJ_per_mol": 1940.2, "entropy_at_298_K_J_per_mol_K": 1044, "strongest_harmonic_infrared_bands_[cm⁻¹,km/mol]": [[519, 139], [3034, 308], [3058, 114], [3108, 289], [3114, 144]], "atoms_Å": "Hf 0.000 0.000 0.000; C -4.589 -0.402 -5.693; C -3.669 -0.667 -4.510; C -2.350 0.089 -4.575; H -4.840 0.659 -5.760; H -4.102 -0.683 -6.631; H -5.523 -0.964 -5.617; H -3.472 -1.742 -4.448; H -4.202 -0.412 -3.586; H -2.551 1.168 -4.697; H -1.803 -0.199 -5.488; C -0.517 4.793 -3.229; C -1.110 3.393 -3.282; C -0.076 2.284 -3.084; H 0.247 4.918 -4.000; H -1.277 5.564 -3.378; H -0.040 4.973 -2.263; H -1.898 3.317 -2.524; H -1.619 3.259 -4.243; H 0.507 2.498 -2.178; H 0.661 2.329 -3.901; C 4.450 0.979 0.220; C 2.962 0.950 0.539; C 2.107 0.358 -0.584; H 4.827 -0.031 0.037; H 5.034 1.414 1.035; H 4.639 1.566 -0.682; H 2.815 0.388 1.470; H 2.624 1.968 0.759; H 2.212 0.978 -1.483; H 2.515 -0.625 -0.868; C 1.507 -3.157 2.916; C 1.237 -2.384 1.632; C 0.101 -1.367 1.762; H 2.316 -3.882 2.791; H 0.614 -3.699 3.236; H 1.786 -2.477 3.724; H 2.164 -1.887 1.323; H 1.007 -3.096 0.831; H 0.311 -0.695 2.608; H -0.825 -1.890 2.031; Hf -0.761 0.175 -3.040; C -1.451 -3.934 -2.329; C -1.387 -2.423 -2.508; C -0.388 -1.732 -1.587; H -2.179 -4.385 -3.005; H -0.476 -4.382 -2.529; H -1.732 -4.188 -1.305; H -1.144 -2.230 -3.565; H -2.391 -2.009 -2.350; H 0.596 -2.201 -1.684; H -0.734 -2.010 -0.565; C -0.293 4.457 1.400; C -0.178 3.290 0.430; C -0.355 1.924 1.077; H -0.166 5.419 0.897; H -1.271 4.459 1.889; H 0.464 4.385 2.185; H 0.796 3.341 -0.069; H -0.918 3.420 -0.366; H 0.402 1.813 1.876; H -1.317 1.895 1.610; C 2.577 -2.256 -5.322; C 1.267 -2.061 -4.571; C 1.024 -0.632 -4.109; H 2.609 -1.626 -6.214; H 3.426 -1.976 -4.694; H 2.718 -3.293 -5.637; H 1.256 -2.738 -3.709; H 0.441 -2.389 -5.214; H 1.021 0.028 -4.997; H 1.890 -0.289 -3.520; C -4.056 0.598 0.572; C -2.810 -0.113 0.066; C -2.100 0.634 -1.064; H -3.798 1.586 0.959; H -4.545 0.037 1.370; H -4.774 0.736 -0.239; H -2.164 -0.274 0.951; H -3.069 -1.122 -0.268; H -2.203 1.713 -0.922; H -2.726 0.427 -1.959"}}, {"species": "Hf(nPr)4", "name": "tetrapropylhafnium", "formula": "C12H28Hf", "spin": "singlet", "starts_relaxed": {"by the learned potential": 56, "by DFT, until clearly higher": 2}, "in_PBE0-D3(BJ)": {"bonds_to_the_centre": [{"ligand": "nPr", "count": 4, "distances_Å": {"Hf–C": 2.21}, "bond_order": 0.86, "relaxed_force_constant_N_per_m": 183, "ligand's_intrinsic_charge_e": -0.36}], "angles_degrees": {"C–Hf–C": [109, 110]}, "centre's_charge_e": {"intrinsic": 1.48, "Bader": 2.26}, "dipole_moment_D": 0.17, "highest_filled_level_eV": -6.69, "orbital_gap_eV": 6.27, "zero_point_energy_kJ_per_mol": 962.8, "entropy_at_298_K_J_per_mol_K": 645, "strongest_harmonic_infrared_bands_[cm⁻¹,km/mol]": [[3012, 102], [3026, 155], [3050, 85], [3092, 186], [3114, 175]], "atoms_Å": "Hf 0.000 0.000 0.000; C -0.484 1.326 3.251; C -1.416 1.863 2.175; C -0.750 1.919 0.800; H -0.170 0.297 3.041; H -0.958 1.321 4.234; H 0.424 1.931 3.319; H -2.311 1.234 2.129; H -1.771 2.855 2.481; H 0.097 2.623 0.829; H -1.445 2.331 0.052; C 1.036 -2.185 -2.526; C 1.077 -0.715 -2.919; C 0.003 0.109 -2.206; H 1.781 -2.772 -3.066; H 1.235 -2.325 -1.457; H 0.055 -2.618 -2.733; H 2.069 -0.311 -2.689; H 0.974 -0.639 -4.008; H -0.994 -0.236 -2.527; H 0.057 1.164 -2.511; C -3.478 -0.805 -0.385; C -2.527 -1.980 -0.220; C -1.326 -1.638 0.663; H -3.845 -0.461 0.585; H -2.989 0.048 -0.867; H -4.344 -1.066 -0.996; H -3.086 -2.830 0.189; H -2.181 -2.305 -1.207; H -1.678 -1.369 1.672; H -0.687 -2.522 0.806; C 3.721 -1.720 2.098; C 2.292 -1.595 1.590; C 2.046 -0.348 0.741; H 4.425 -1.758 1.263; H 3.988 -0.857 2.713; H 3.862 -2.621 2.701; H 1.609 -1.602 2.448; H 2.041 -2.492 1.013; H 2.719 -0.353 -0.132; H 2.325 0.550 1.316"}}], "notes_on_the_results": {"remarks": ["The dimer is bridged by 2 nPr."]}, "run_times": ["search over shapes, conformers and spins, with the learned potential OrbMol-v2, 2 runs (41 to 82 atoms): 366 to 7,072 s each on 4 vCPUs (AMD EPYC, Intel Xeon).", "PBE0-D3(BJ) relaxations and vibrations, in the DFT code (82 atoms): 233 s on one H200.", "single points in four functionals, with PBE0's charges and bond orders, in the DFT code (82 atoms): 83 s on one H200.", "PBE0-D3(BJ) relaxations and vibrations, in the DFT code (41 atoms): 501 s on 16 vCPUs (AMD EPYC).", "single points in four functionals, with PBE0's charges and bond orders, in the DFT code (41 atoms): 217 s on 16 vCPUs (AMD EPYC).", "PBE0 single points without and with spin–orbit coupling, in the DFT code (82 atoms): 103 s on 32 vCPUs (AMD EPYC).", "PBE0 single points without and with spin–orbit coupling, in the DFT code (41 atoms): 17 s on 16 vCPUs (AMD EPYC)."]}